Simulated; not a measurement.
{"formula": "CaMn(CO3)2", "space_group": "R-3", "property": "phonon spectrum", "method": {"name": "harmonic phonons by finite displacements in r²SCAN+U", "program": "The DFT code for the forces and phonopy 4.13 for the interpolation, with our own scripts for the force constants and sums", "known_error": "In our tests of r²SCAN on magnetic insulators, mostly with a U, the highest optical frequency at Γ, without any longitudinal shift, was typically 1% from the measured one and at worst 35% (17 crystals), and the entropy, which lacks the spins' part, up to 22% too low (4)."}, "notes": ["The force constants are from frozen waves at 20 distinct wavevectors, on a superlattice that is at least 12 Å across.", "Its magnetic state has less symmetry than its space group, as has any distortion that comes with it, which can split modes, and where it makes two kinds of one named point, the softer is listed.", "The LO–TO splitting is from Born charges and ε∞ found by perturbation theory with PBEsol+U, on the crystal as relaxed in PBEsol+U, with a U of 3.9 eV on Mn, so the longitudinal modes and the highest frequency are less sure than the rest.", "The optical frequencies at Γ are without the shift of the longitudinal modes.", "The sums over the modes are given whether or not the crystal survives to each temperature, and leave out anharmonicity, thermal expansion and the spins' part.", "An instability between the calculated wavevectors could be missed, as could a weak one to a uniform strain.", "The Debye temperature is that of a Debye spectrum with the same mean frequency, and can lie far from the usual one, which rests on the sound waves.", "The dispersion's lines are in the reciprocal axes of the conventional cell, and run from Γ up to the wave that doubles the primitive cell. A point with * is interpolated, which is least sure for the lowest branches, and can make a real mode imaginary. At ζ = 0 the longitudinal modes have their shift for that direction. The moments make some equivalent directions unlike. Each line is only one of those, and its indices don't say which.", "Wavevectors q are in the reciprocal axes of the conventional cell.", "The remaining notes are on the crystal's structure and ground state.", "In our tests on oxides of divalent Mn or Ni, the gap in r²SCAN with a U was mostly too narrow, by up to 1.8 eV.", "r²SCAN+U can choose the wrong magnetic order, or give one to a crystal that really has none."], "structure": {"cell": {"a": 4.891, "c": 16.289}, "sites": [["Ca", "3a", 0, 0, 0], ["Mn", "3b", 0, 0, 0.5], ["C", "6c", 0, 0, 0.2454], ["O", "18f", 0.0195, 0.2722, 0.2462]], "relaxed_in": "r²SCAN+U (U = 1.7 eV on Mn)", "starting_structure": "a calculated one from the Open Quantum Materials Database"}, "values": {"has_imaginary_modes": false, "highest_frequency_cm-1": 1555, "optical_frequencies_at_gamma_cm-1": [122, 128, 129, 167, 167, 204, 204, 206, 260, 287, 287, 293, 293, 310, 343, 711, 711, 714, 714, 851, 857, 1092, 1093, 1409, 1409, 1433, 1433], "highest_longitudinal_frequency_at_gamma_cm-1": 1554, "frequencies_at_zone_boundary_cm-1": {"q = (0, 1/2, 1)": [63, 111, 119, 123, 149, 159, 165, 186, 193, 206, 238, 260, 275, 296, 305, 317, 322, 328, 702, 702, 710, 715, 854, 856, 1091, 1092, 1422, 1442, 1463, 1532], "q = (1/2, 0, 1/2)": [82, 107, 129, 136, 159, 163, 171, 183, 199, 199, 222, 229, 289, 297, 298, 302, 321, 334, 702, 703, 712, 714, 855, 855, 1091, 1092, 1433, 1443, 1490, 1518], "q = (0, 0, 3/2)": [94, 94, 108, 108, 147, 168, 168, 172, 192, 192, 199, 201, 291, 291, 291, 291, 357, 395, 711, 711, 714, 714, 862, 863, 1093, 1093, 1414, 1414, 1427, 1427]}, "dispersion_cm-1": {"(ζ, 0, 0)": {"ζ = 0": [0, 0, 0, 122, 129, 143, 167, 167, 204, 206, 220, 260, 287, 287, 293, 310, 343, 375, 711, 711, 714, 715, 851, 857, 1092, 1093, 1409, 1433, 1433, 1554], "ζ = 3/4*": [67, 84, 110, 132, 138, 167, 176, 184, 189, 197, 217, 251, 284, 289, 303, 312, 328, 352, 706, 709, 712, 714, 856, 858, 1091, 1092, 1421, 1436, 1461, 1485], "ζ = 3/2": [63, 111, 119, 123, 149, 159, 165, 186, 193, 206, 238, 260, 275, 296, 305, 317, 322, 328, 702, 702, 710, 715, 854, 856, 1091, 1092, 1422, 1442, 1463, 1532]}, "(ζ, ζ, 0)": {"ζ = 0": [0, 0, 0, 122, 129, 143, 167, 167, 204, 206, 220, 260, 287, 287, 293, 310, 343, 375, 711, 711, 714, 715, 851, 857, 1092, 1093, 1409, 1433, 1433, 1554], "ζ = 1/3*": [95, 114, 124, 134, 140, 158, 181, 191, 203, 217, 233, 238, 279, 284, 300, 308, 319, 328, 703, 707, 708, 709, 855, 855, 1091, 1092, 1437, 1444, 1485, 1519], "ζ = 1/2": [63, 111, 119, 123, 149, 159, 165, 186, 193, 206, 238, 260, 275, 296, 305, 317, 322, 328, 702, 702, 710, 715, 854, 856, 1091, 1092, 1422, 1442, 1463, 1532]}, "(0, 0, ζ)": {"ζ = 0": [0, 0, 0, 128, 129, 162, 167, 167, 204, 204, 206, 261, 287, 287, 293, 293, 343, 400, 711, 711, 713, 714, 857, 865, 1092, 1093, 1409, 1409, 1433, 1433], "ζ = 3/4*": [51, 54, 86, 132, 132, 160, 162, 172, 198, 199, 200, 240, 286, 287, 295, 296, 350, 397, 710, 711, 713, 714, 859, 865, 1092, 1093, 1411, 1411, 1430, 1431], "ζ = 3/2": [94, 94, 108, 108, 147, 168, 168, 172, 192, 192, 199, 201, 291, 291, 291, 291, 357, 395, 711, 711, 714, 714, 862, 863, 1093, 1093, 1414, 1414, 1427, 1427]}}, "density_of_states": {"bin_width_cm-1": 100, "percent_of_modes": [5, 24, 19, 12, 0, 0, 0, 13, 7, 0, 7, 0, 0, 0, 11, 3]}, "mean_frequency_cm-1": 546, "mean_frequency_by_element_cm-1": {"Ca": 211, "Mn": 185, "C": 1010, "O": 507}, "debye_temperature_of_the_mean_frequency_K": 1047, "widest_gap_cm-1": 314, "branch_groups": [{"branches": 18, "range_cm-1": [0, 400], "kinetic_energy_percent": {"O": 60, "Ca": 17, "Mn": 17}}, {"branches": 4, "range_cm-1": [701, 716], "kinetic_energy_percent": {"O": 93}}, {"branches": 2, "range_cm-1": [851, 865], "kinetic_energy_percent": {"C": 77, "O": 23}}, {"branches": 2, "range_cm-1": [1091, 1094], "kinetic_energy_percent": {"O": 100}}, {"branches": 4, "range_cm-1": [1408, 1555], "kinetic_energy_percent": {"C": 73, "O": 27}}], "zero_point_energy_meV_per_atom": 101.5, "vibrational_free_energy_meV_per_atom": {"50 K": 101, "100 K": 100, "200 K": 91, "298 K": 76, "600 K": 0, "1000 K": -150}, "vibrational_entropy_J_per_K_mol_atoms": {"50 K": 1.1, "100 K": 4.5, "200 K": 11.7, "298 K": 17.4, "600 K": 30.3, "1000 K": 41.5}, "isochoric_heat_capacity_J_per_K_mol_atoms": {"50 K": 2.7, "100 K": 7.7, "200 K": 12.9, "298 K": 15.8, "600 K": 20.7, "1000 K": 23.0}, "isochoric_specific_heat_at_298_K_J_per_g_K": 0.736, "mean_on_site_force_constant_N_per_m": {"Ca": 126, "Mn": 135, "C": 895, "O": 390}, "rms_displacement_along_one_axis_at_298_K_Å": {"Ca": 0.093, "Mn": 0.089, "C": 0.086, "O": 0.108}, "rms_displacement_along_one_axis_at_0_K_Å": {"Ca": 0.05, "Mn": 0.045, "C": 0.052, "O": 0.063}, "rms_displacement_by_axis_at_298_K_Å": {"Ca": {"c": 0.09, "perpendicular to c": 0.094}, "Mn": {"c": 0.093, "perpendicular to c": 0.087}, "C": {"c": 0.092, "perpendicular to c": 0.083}, "O": {"c": 0.122, "perpendicular to c": 0.099}}}, "ground_state": {"method": "r²SCAN+U", "program": "dft", "energy_above_hull_meV_per_atom": 0, "magnetic_order": "antiferromagnetic"}, "notes_on_the_results": {"notes": ["The zone's boundary is listed only where a wave doubles the cell. The softest mode there has 37% of its kinetic energy on O, 31% on Mn and 27% on Ca, and moves the atoms mostly perpendicular to c.", "The forces are those of its calculated antiferromagnetic order at 0 K."]}, "run_times": {"this_property": ["r²SCAN+U single point, 331 runs (spin-polarised): from 6 s (20 atoms, 64 k-points) to 48 s (80 atoms, 16 k-points) on 16 vCPUs (AMD EPYC), summing to 2.3 h.", "PBEsol+U single point (20 atoms, 40 k-points, spin-polarised): 12 s on 4 vCPUs (AMD EPYC).", "PBEsol+U single point (20 atoms, 168 k-points, spin-polarised): 11 s on 16 vCPUs (AMD EPYC).", "PBEsol+U relaxation (20 atoms, 40 k-points, spin-polarised, 5 steps): 11 s on 16 vCPUs (AMD EPYC).", "PBEsol+U single point with band energies, 2 runs (20 atoms, 168 k-points, spin-polarised): 13 s (bands at 52 k-points) and 29 s (bands at 187 k-points) on 16 vCPUs (AMD EPYC).", "PBEsol+U DFPT permittivity and Born charges with their ground state (20 atoms, 40 k-points, spin-polarised): 67 s on 16 vCPUs (AMD EPYC).", "phonopy, phonon spectrum and thermal properties from given force constants (10 atoms): 5 s on 4 vCPUs (AMD EPYC).", "phonopy, phonon density of states from given force constants (10 atoms): 3 s on 4 vCPUs (AMD EPYC).", "phonopy, phonon dispersion from given force constants (10 atoms): 2 s on 4 vCPUs (AMD EPYC).", "Together these used 38 vCPU-hours."]}}